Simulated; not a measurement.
{"formula": "Y2ZnO4", "space_group": "C2/m", "property": "surface energy and band edges", "of": {"face": "(0 0 1)", "termination": "O, with Y at 1.00 Å beneath it as cut"}, "method": {"name": "r²SCAN on a slab, with HSE06 for the band edges that are marked so", "program": "dft", "known_error": "In our tests on ten faces, ionisation energies were on average 0.4 eV off in HSE06 and 0.8 in r²SCAN, and up to 1.1 and 1.7 too low (MgO), and seven faces' affinities 0.3 and 0.4 eV off on average, and up to 0.9 and 1.2; the surface energy is untested."}, "notes": ["The cut breaks 8.5 Y–O (2.23 Å) bonds per nm², for the two new faces together.", "The slab is bare and stoichiometric. A learned potential (PET-OMat) chose its cut and starting positions, from which r²SCAN relaxed it, with its middle held. A reconstruction may have been missed.", "The remaining notes are on the crystal's structure and ground state.", "The gap in r²SCAN is typically 20 to 30% too narrow, by our tests."], "values": {"surface_energy_J_per_m2": 0.85, "ionisation_energy_eV": 6.29, "electron_affinity_eV": 2.75, "ionisation_energy_hse06_eV": 6.99, "electron_affinity_hse06_eV": 2.36, "gap_at_face_eV": 3.54, "tensile_surface_stress_averaged_over_directions_N_per_m": 1.0, "outer_atoms_move_out_from_slab_middle_A": {"O": -0.08}}, "structure": {"cell": {"a": 13.357, "b": 3.541, "c": 9.724, "beta": 121.08}, "sites": [["Y", "4i", 0.1132, 0, 0.4517], ["Y", "4i", 0.3433, 0, 0.1874], ["Zn", "4i", 0.349, 0, 0.7898], ["O", "4i", 0.0809, 0, 0.6544], ["O", "4i", 0.2548, 0, 0.3677], ["O", "4i", 0.298, 0, 0.9326], ["O", "4i", 0.4546, 0, 0.7211]], "relaxed_in": "r²SCAN", "starting_structure": "a guess, made by putting other elements into another crystal's structure, and relaxing or resizing it with learned potentials", "slab": {"atoms": 42, "thickness_A": 25.0, "surface_cell": {"a": 3.54, "b": 6.91, "gamma": 104.8}}}, "ground_state": {"method": "r²SCAN", "program": "dft", "energy_above_hull_meV_per_atom": 63, "magnetic_order": "none"}, "run_times": {"this_property": ["The learned potential PET-OMat, first guess at the structure, which DFT may not use (14 atoms): 14 s on 4 vCPUs (AMD EPYC).", "The learned potential PET-OMat, screening and relaxations of candidate slabs, 3 runs (at most 128 atoms): from 64 s (1 face) to 8.9 min (16 faces) on 16 vCPUs (AMD EPYC), summing to 11 min.", "r²SCAN relaxation in a fixed cell, 8 runs (cell with vacuum): from 12 s (28 atoms, 15 k-points, 5 steps) to 41 s (112 atoms, 4 k-points, 5 steps) on 16 vCPUs (AMD EPYC), summing to 3.5 min.", "r²SCAN single point, 7 runs: from 11 s (14 atoms, 54 k-points) to 32 s (28 atoms, 18 k-points, cell with vacuum) on 4 vCPUs (AMD EPYC), summing to 2.4 min.", "r²SCAN single point, 8 runs (cell with vacuum): from 16 s (42 atoms, 18 k-points) to 55 s (112 atoms, 6 k-points) on 16 vCPUs (AMD EPYC), summing to 4.0 min.", "r²SCAN single point with band energies, 4 runs (cell with vacuum): from 23 s (42 atoms, 18 k-points, bands at 23 k-points) to 1.9 min (112 atoms, 6 k-points, bands at 17 k-points) on 16 vCPUs (AMD EPYC), summing to 4.5 min.", "r²SCAN single point with band energies (14 atoms, 36 k-points, bands at 1 k-point): 7 s on 4 vCPUs (AMD EPYC).", "HSE06 single point with band energies (14 atoms, 36 k-points, bands at 2 k-points): 16 s on 16 vCPUs (AMD EPYC).", "HSE06 single point, 4 runs (cell with vacuum): from 29 s (28 atoms, 8 k-points) to 2.0 min (70 atoms, 4 k-points) on 16 vCPUs (AMD EPYC), summing to 4.9 min.", "Together these used 7.8 vCPU-hours.", "These runs were for 4 cuts of its faces together."]}}